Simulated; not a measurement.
{"formula": "BaEuZnS3", "space_group": "Cmcm", "property": "plasma frequency and Fermi velocity", "method": {"name": "r²SCAN+rVV10", "program": "The DFT code and BoltzTraP2 26.3.1", "known_error": "In our tests on 28 metals, its plasma frequencies missed the measured ones by 13% in the median and were mostly too high, most of all in the magnets Fe and FeSn, at 1.7 and 2.6 times the measured."}, "notes": ["BoltzTraP2 interpolated the bands from 1366 irreducible k-points. The sums over the Fermi surface are at 300 K, without spin–orbit coupling. The plasma frequency is Drude's, unscreened. All electrons are taken to have one mean free path λ, which isn't calculated. Correlations that make electrons heavier are left out.", "These are the figures of the magnetic order that is given, and can change much with that order.", "The remaining notes are on the crystal's structure and ground state.", "r²SCAN can make the volume of a compound of divalent Eu 5% too small."], "caution": "Some of these results are doubtful; see the notes after them.", "values": {"plasma_frequency_eV": 0.64, "rms_fermi_velocity_1e5_m_per_s": 1.42, "resistivity_times_mean_free_path_1e-16_ohm_m2": 249, "lowest_plasma_frequency_eV": 0.33, "highest_plasma_frequency_eV": 0.91, "resistivity_times_mean_free_path_along_best_axis_1e-16_ohm_m2": 116, "resistivity_times_mean_free_path_along_worst_axis_1e-16_ohm_m2": null}, "structure": {"cell": {"a": 4.116, "b": 13.557, "c": 10.85}, "sites": [["Ba", "4c", 0, 0.2558, 0.25], ["Eu", "4a", 0, 0, 0], ["Zn", "4c", 0, 0.5361, 0.25], ["S", "4c", 0, 0.9351, 0.25], ["S", "8f", 0, 0.3627, 0.5783]], "relaxed_in": "r²SCAN+rVV10", "starting_structure": "a calculated one from the Open Quantum Materials Database"}, "ground_state": {"method": "r²SCAN+rVV10", "program": "dft", "energy_above_hull_meV_per_atom": 46, "magnetic_order": "antiferromagnetic", "kind_of_order_is_decided_in_this_method": false}, "notes_on_the_results": {"notes": ["The plasma frequency is 0.91 eV along a, 0.55 along b and 0.33 along c, with a root mean square of 0.64. On their own k-mesh, these sums have 0.20 states per eV and atom at the Fermi level.", "The resistivity times λ is 116 × 10⁻¹⁶ Ω m² along a, 391 along b and 1100 along c, with a harmonic mean of 249. A product of over 999 isn't given as a value, since it is only rough, and the k-mesh's noise can make it far too low.", "r²SCAN+rVV10 puts europium's filled 4f states too high, so the real crystal may be a semiconductor, with no Fermi surface.", "In this method it has few carriers, whose number rests on a slight overlap of the bands, so these figures are only rough.", "The remaining notes are on the crystal's structure and ground state.", "The magnetic order is undecided, since the lowest states are too close to rank with confidence.", "r²SCAN puts europium's filled 4f states too high, which often closes a gap. In that functional the crystal's electrons nearly fill whole bands, so the real one may well be a semiconductor.", "r²SCAN+rVV10 can choose the wrong magnetic order in a metal."]}, "run_times": {"this_property": ["r²SCAN+rVV10 single point with band energies, 8 runs (12 atoms, 288 k-points, spin-polarised): from 36 s (bands at 85 k-points) to 1.9 min (bands at 320 k-points) on 16 vCPUs (Intel Xeon), summing to 10 min.", "BoltzTraP2, band interpolation and Boltzmann transport, 4 runs (12 atoms, 18 bands): from 4 s (85 irreducible k-points) to 15 s (1,366 irreducible k-points) on 4 vCPUs (AMD EPYC), summing to 29 s.", "Together these used 2.8 vCPU-hours."]}}